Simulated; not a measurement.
{"formula": "Tl2PuO2Cl4", "space_group": "C2/m", "property": "electric field gradients and quadrupole couplings", "method": {"name": "r²SCAN+U (U = 1 eV on Pu)", "program": "dft", "known_error": "In our tests on 74 crystals, none a known magnet or with a U, 83 quadrupole couplings lay typically 10% from the measured ones, but small ones can be far off, and in four salts with nearly degenerate d orbitals Fe's Mössbauer splittings were mostly 1.6 to 3 times too large."}, "notes": ["The gradients are for atoms at rest. Vzz is the tensor's principal value of largest size. A coupling is the size of eQVzz/h, for the isotope's tabulated quadrupole moment Q (Stone, IAEA, INDC(NDS)-0833, 2021).", "Spin–orbit coupling is left out, which can move the gradients at and beside Tl and Pu. In our tests it moved some heavy elements' by next to nothing, and Bi's in Bi₂Se₃ by over half.", "We haven't compared a gradient at Tl with measurement, so the known error doesn't cover it.", "The gradients are those of the magnetic state, whose order, uneven filling of the orbitals or slight distortion can give a site a gradient or an asymmetry that the structure's symmetry forbids. Where it makes a site's atoms differ, the largest is given. An NQR line leaves out the hyperfine field of that order, which would split it.", "The remaining notes are on the crystal's structure and ground state.", "r²SCAN+U can choose the wrong magnetic order, or give one to a crystal that really has none."], "caution": "The crystal's structure or ground state is in some doubt; see the notes after the results.", "structure": {"cell": {"a": 11.384, "b": 7.572, "c": 5.443, "beta": 88.26}, "sites": [["Tl", "4i", 0.348, 0, 0.27], ["Pu", "2a", 0, 0, 0], ["O", "4i", 0.111, 0, 0.7755], ["Cl", "8j", 0.1179, 0.2564, 0.2294]], "relaxed_in": "r²SCAN+U (U = 1 eV on Pu)", "starting_structure": "a calculated one, made by putting other elements into a structure from the Materials Project or the Crystallography Open Database and relaxing it with the learned potential PET-OMat"}, "values": {"sites": {"Tl": {"Vzz_1e21_V_per_m2": -2.01, "asymmetry": 0.8}, "Pu": {"Vzz_1e21_V_per_m2": null}, "O": {"Vzz_1e21_V_per_m2": 2.51, "asymmetry": 0.03, "isotope": "17O", "quadrupole_coupling_size_MHz": 1.55, "highest_NQR_line_MHz": 0.466}, "Cl": {"Vzz_1e21_V_per_m2": -5.88, "asymmetry": 0.66, "Vzz_axis": "at 83° to its shortest bond (to Pu)", "isotope": "35Cl", "quadrupole_coupling_size_MHz": 11.6, "highest_NQR_line_MHz": 6.2}}}, "ground_state": {"method": "r²SCAN+U", "program": "dft", "energy_above_hull_meV_per_atom": 106, "magnetic_order": "ferromagnetic", "kind_of_order_is_decided_in_this_method": false}, "notes_on_the_results": {"notes": ["In 10²¹ V/m², Vzz comes out as +124 (asymmetry 0.07) at Pu. That isn't given as a value, since the f shell may be partly filled, and this calculation can't be relied on for which of its orbitals are filled.", "By Löwdin's projections, Cl's p orbital along the axis of Vzz holds 1.86 electrons, and the two across it 1.76 each on average. These counts move charge from anions to cations, so they compare only between sites with like neighbours, and to about 0.03 electron. In our tests an imbalance of under 0.2 electron followed the gradient poorly.", "The remaining notes are on the crystal's structure and ground state.", "The ground state's moments on plutonium are the spins alone, without the orbital moments that spin–orbit coupling brings. The real moments on plutonium, and their order, may be quite different, or they may vanish.", "The magnetic order is undecided, since the lowest states are too close to rank with confidence.", "The electrons with a U may settle in several states, and this is the lowest that a search found in this cell."]}, "run_times": {"this_property": ["r²SCAN+U single point with electric field gradients (9 atoms, 192 k-points, spin-polarised): 22 s on 16 vCPUs (AMD EPYC).", "r²SCAN+U single point (9 atoms, 192 k-points, spin-polarised): 19 s on 16 vCPUs (AMD EPYC).", "Together these used 11 vCPU-minutes."]}}